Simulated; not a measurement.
{"formula": "TiCoNiSi", "space_group": "F-43m", "property": "magnetic ground state among collinear orders", "method": {"name": "r²SCAN", "program": "dft", "known_error": "On metals of V to Ni other than oxides and halides in our tests, it told rightly whether a magnet has a net moment or is an antiferromagnet in 82 of 96, made strong magnets' net moments 14% too large on average, and gave moments to 13 of 22 that have no magnetic order. Its competing phases and elements may have used any of our builds. Put on one zero, their energies agreed within 0.13 meV per atom in nine of ten, but about one magnetic run in fifty ended in another state."}, "notes": ["The moments are spins alone, and a site's is that within a sphere whose radius is about 0.4 of its atom's shortest bond.", "r²SCAN puts the magnetic metals Cr, Fe and Co too low in energy beside many of their compounds, so one that has been made can seem unstable, most of all where that element is among its competing phases.", "Plain r²SCAN's moments in the antiferromagnetic metals that we tested were about right where the measured ones are large, but 1 to 2 μB too high where those are about 2 μB or less. Plain r²SCAN also gives moments, small or large, to many metals that have no magnetic order."], "caution": "Some of these results are doubtful; see the notes after them.", "structure": {"cell": {"a": 5.741}, "sites": [["Ti", "4a", 0, 0, 0], ["Co", "4c", 0.25, 0.25, 0.25], ["Ni", "4d", 0.75, 0.75, 0.75], ["Si", "4b", 0.5, 0.5, 0.5]], "relaxed_in": "r²SCAN", "starting_structure": "a calculated one from the Open Quantum Materials Database"}, "values": {"magnetic_order": "antiferromagnetic", "kind_of_order_is_decided_in_this_method": true, "net_moment_μB_per_formula_unit": 0.0, "site_moments_μB": {"Co": [1.24, -1.24], "Ni": [0.26, -0.26]}, "list_of_orders": [{"order": "the ground state's order (spins opposed in half of the Co–Co pairs at 4.06 Å and all at 5.74 Å)", "energy_meV_per_magnetic_atom": -42}, {"order": "spins opposed in 2/3 of the Co–Co pairs at 4.06 Å and 1/3 at 5.74 Å", "energy_meV_per_magnetic_atom": -3.0}, {"order": "parallel spins", "energy_meV_per_magnetic_atom": 0}, {"order": "spins opposed in 2/3 of the Co–Co pairs at 4.06 Å and none at 5.74 Å", "energy_meV_per_magnetic_atom": 4.5}]}, "ground_state": {"method": "r²SCAN", "program": "dft", "energy_above_hull_meV_per_atom": 116}, "notes_on_the_results": {"notes": ["By their coarse meshes of k-points, the list's energies can be several meV off.", "Spins are opposed in half of the Co–Co pairs at 4.06 Å and in all at 5.74 Å. The spins form alternating (111) layers, 3.3 Å apart.", "This is the lowest state found from six collinear starts. The list's distances and energies, per Co, are from rougher runs with fewer k-points, on the structure relaxed from parallel spins. With the two compared states relaxed and with the full k-points, this state lies 52 meV per Co below parallel spins. The list leaves out the state without moments, which lies at +115.", "In its magnetic order, a distortion strains the crystal by up to 0.7% and shifts atoms by up to 0.04 Å, which is averaged out in the structure that is given."]}}